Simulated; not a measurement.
{"formula": "Ba6RhP2Cl3", "space_group": "C2/m", "property": "orbital make-up of the electronic states", "method": {"name": "r²SCAN+rVV10, with Löwdin's projections of the states", "program": "our DFT code", "known_error": "In our tests on 61 crystals, our DFT code and VASP agreed within 0.05 eV on a centre and 1 point on a share nine times in ten, but another choice of orbitals often changes a share by 10 to 60% of itself, and typically moves a centre by 0.1 eV, or by 0.3 for an early metal's d and 0.7 for a metal's p."}, "notes": ["Our DFT code projects the states on free atoms' orbitals, made orthogonal by Löwdin's method, and our own script averages over energy, so counts and shares are approximate.", "A shell's centre is the mean energy of the middle 80% of its filled states, over all its element's atoms, and its marks are the means around their 10% and 90% points. Its count includes its share of the bonds, so a formally empty shell has one too.", "Energies are from the valence-band top, and states are counted down to −12 eV, or −17 for Ba 5p, P 3p and Cl 3p. A shell may have gaps between its marks, so its centre is a mean and needn't be a level. Weight in a distant band can pull a mark far out, and the centre too.", "The shares of the highest filled and the lowest empty state are means over any states that are degenerate with them. Those within 0.3 eV can differ, since a flatter band nearby can outweigh that state.", "The rest of the states lies in shells that aren't named, such as most elements' outer s, or in no orbital, as between the atoms. Most metals' empty p shells aren't projected on, so their neighbours' counts and shares take in part of that weight.", "The empty d shell of Ba is projected on for the shares, and not for the counts.", "The d shell of Ba is wide enough to take in part of the neighbours' states, so its weight in the filled states can be too high.", "These states are calculated without spin–orbit coupling, which would split Ba 5p.", "The remaining notes are on the crystal's structure and ground state.", "In our tests on compounds of Rh, Ir, Pd, Pt or Au with oxygen or a halogen, the gap in r²SCAN+rVV10 was typically 30 to 50% narrower than HSE06's, which may itself be too wide."], "structure": {"cell": {"a": 7.916, "b": 13.711, "c": 7.948, "beta": 109.4}, "sites": [["Ba", "4i", 0.2504, 0, 0.7789], ["Ba", "8j", 0.2364, 0.1623, 0.2223], ["Rh", "2a", 0, 0, 0], ["P", "4g", 0, 0.3333, 0], ["Cl", "2d", 0, 0.5, 0.5], ["Cl", "4h", 0, 0.1678, 0.5]], "relaxed_in": "r²SCAN+rVV10", "starting_structure": "a calculated one from the Alexandria database"}, "values": {"filled_shells": {"Ba 5p": {"electrons_per_atom": 6.0, "centre_eV": -12.78, "lower_mark_eV": -13.1, "upper_mark_eV": -12.5}, "Rh 4d": {"electrons_per_atom": 9.1, "centre_eV": -0.58, "lower_mark_eV": -0.8, "upper_mark_eV": -0.4}, "P 3p": {"electrons_per_atom": 5.0, "centre_eV": -0.43, "lower_mark_eV": -1.2, "upper_mark_eV": -0.1}, "Cl 3p": {"electrons_per_atom": 5.8, "centre_eV": -4.58, "lower_mark_eV": -4.8, "upper_mark_eV": -4.5}}, "shares_within_0.3_eV_of_the_valence_band_top_percent": {"P 3p": 47, "Ba 5d": 29, "Rh 4d": 5, "Cl 3p": 1, "the rest": 18}, "shares_within_0.3_eV_of_the_conduction_band_bottom_percent": {"Ba 5d": 79, "Rh 4d": 4, "P 3p": 3, "Cl 3p": 1, "the rest": 14}, "shares_of_the_highest_filled_state_percent": {"Ba 5d": 42, "P 3p": 14, "Rh 4d": 3, "Cl 3p": 2, "the rest": 38}, "shares_of_the_lowest_empty_state_percent": {"Ba 5d": 81, "Rh 4d": 3, "P 3p": 2, "the rest": 13}}, "ground_state": {"method": "r²SCAN+rVV10", "program": "our DFT code", "energy_above_hull_meV_per_atom": 0, "magnetic_order": "none"}, "notes_on_the_results": {"notes": ["The highest energy at which Ba 5p holds most of the states is −12.53 eV, and the next band begins 4.75 eV above that."]}, "run_times": {"this_property": ["Our DFT code, r²SCAN+rVV10 single point with density of states, 2 runs (12 atoms, 4×4×4 k-mesh, 648-point k-mesh for the density of states): 45 to 62 s each on 16 vCPUs (Intel Xeon).", "Of these, the runs added for the analysis of the shells (methods run: r²SCAN+rVV10) used 17 vCPU-minutes.", "Of these, the runs added for the analysis of the band edges (methods run: r²SCAN+rVV10) used 12 vCPU-minutes.", "A calculation may also rest on runs that weren't added for it."]}}